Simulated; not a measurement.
{"formula": "Li2MnScS4", "space_group": "P2/m", "property": "band gap", "method": {"name": "HSE06, without phonons or spin–orbit coupling", "program": "dft", "known_error": "In our tests HSE06 and r²SCAN disagreed on which magnets are half-metals, as on Co₂MnSi and Co₂FeSi, and we have no test of one spin's gap against measurement."}, "notes": ["HSE06 exaggerates a metal's splitting of the spins, and can make a half-metal of one that really has no such gap, or no moments.", "The calculation keeps the crystal's symmetry, so it could miss a gap that needs orbitals or charges to order, or atoms to pair.", "The remaining notes are on the crystal's structure and ground state.", "Without a U, r²SCAN can turn an insulating sulfide or selenide with moments into a metal, as r²SCAN did GaV₄S₈ in our tests, though most such metals had no gap in HSE06 either.", "r²SCAN can give a metal moments that are too large, or that the real one lacks, and can choose the wrong order."], "structure": {"cell": {"a": 6.211, "b": 3.639, "c": 6.382, "beta": 108.58}, "sites": [["Li", "1a", 0, 0, 0], ["Li", "1e", 0.5, 0.5, 0], ["Mn", "1f", 0, 0.5, 0.5], ["Sc", "1g", 0.5, 0, 0.5], ["S", "2m", 0.239, 0, 0.7368], ["S", "2n", 0.2417, 0.5, 0.2658]], "relaxed_in": "r²SCAN", "starting_structure": "a calculated one from the Alexandria database"}, "values": {"band_gap_eV": 0.0, "gap_of_one_spin_eV": 2.59}, "ground_state": {"method": "r²SCAN", "program": "dft", "energy_above_hull_meV_per_atom": 29, "band_gap_eV": 0.0, "magnetic_order": "ferromagnetic"}, "notes_on_the_results": {"notes": ["The valence and conduction bands overlap, by at least 0.35 eV.", "It is a half-metal in HSE06: the minority spin has a gap of 2.59 eV, with the Fermi level about 0.7 eV above the gap's lower edge.", "In r²SCAN it is a half-metal too."]}, "run_times": {"this_property": ["HSE06 single point with band energies, 2 runs (8 atoms, 120 k-points, bands at 13 k-points, spin-polarised): 44 to 57 s each on 16 vCPUs (Intel Xeon).", "PBEsol+U single point, 2 runs (8 atoms, 16 k-points, spin-polarised): 6 to 8 s each on 4 vCPUs (Intel Xeon).", "PBEsol+U search for the lowest filling of the orbitals (8 atoms, 16 k-points, spin-polarised, light settings): 4 s on 4 vCPUs (Intel Xeon).", "Together these used 28 vCPU-minutes."]}}